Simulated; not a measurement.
{"formula": "PbS3", "space_group": "P2_1/m", "property": "surface energy and band edges", "of": {"face": "(0 0 1)", "terminations": ["S, with S at 0.74 Å and S at 1.77 Å beneath it as cut", "Pb, with S at 0.73 Å beneath it as cut"]}, "method": {"name": "r²SCAN+rVV10 on a slab, with HSE06 for the band edges that are marked so", "program": "dft", "known_error": "In our tests on ten faces, ionisation energies were on average 0.4 eV off in HSE06 and 0.8 in r²SCAN, and up to 1.1 and 1.7 too low (MgO), and seven faces' affinities 0.3 and 0.4 eV off on average, and up to 0.9 and 1.2; the surface energy is untested."}, "notes": ["Layers, chains or molecules can stay where they began, with forces under the limit, so the outer atoms' moves are unsure.", "The cut breaks no bond between nearest neighbours.", "The slab's two sides differ, so its energy and stress are their means, and any pair of numbers is in the order of the terminations.", "The slab is bare and stoichiometric. A learned potential (PET-OMat) chose its cut, and r²SCAN+rVV10 relaxed it from the crystal's own positions, with its middle held. A reconstruction may have been missed.", "The remaining notes are on the crystal's structure and ground state.", "Without spin–orbit coupling, the gap in r²SCAN+rVV10 of a compound of Pb, Bi or Po can be far wider than the real one, as it is in PbTe and Bi₂Te₃."], "values": {"mean_surface_energy_J_per_m2": 0.18, "cleavage_energy_meV_per_A2": 23.1, "ionisation_energy_eV": [5.0, 4.37], "electron_affinity_eV": [4.64, 4.01], "ionisation_energy_hse06_eV": [5.09, 4.51], "electron_affinity_hse06_eV": [4.49, 3.91], "mean_tensile_surface_stress_averaged_over_directions_N_per_m": 0.0, "outer_atoms_move_out_from_slab_middle_A": [{"S": 0.03}, {"Pb": -0.04}]}, "structure": {"cell": {"a": 5.619, "b": 4.015, "c": 9.341, "beta": 105.21}, "sites": [["Pb", "2e", 0.1986, 0.25, 0.3607], ["S", "2e", 0.3483, 0.25, 0.861], ["S", "2e", 0.6947, 0.25, 0.9429], ["S", "2e", 0.7241, 0.25, 0.4414]], "relaxed_in": "r²SCAN+rVV10", "starting_structure": "a calculated one from the Alexandria database", "slab": {"atoms": 24, "thickness_A": 27.0, "surface_cell": {"a": 4.02, "b": 5.62, "gamma": 90.0}}}, "ground_state": {"method": "r²SCAN+rVV10", "program": "dft", "energy_above_hull_meV_per_atom": 84, "magnetic_order": "none"}, "notes_on_the_results": {"notes": ["The values leave out spin–orbit coupling, which takes the crystal's gap from 0.36 to 0.37 eV, and can move both band edges."]}, "run_times": {"this_property": ["The learned potential PET-OMat, first guess at the structure, which DFT may not use (8 atoms): 11 s on 4 vCPUs (AMD EPYC).", "The learned potential PET-OMat, screening and relaxations of candidate slabs, 3 runs (at most 128 atoms): from 60 s (1 face) to 2.3 min (12 faces) on 16 vCPUs, summing to 4.4 min.", "r²SCAN+rVV10 single point, 4 runs (cell with vacuum): from 13 s (24 atoms, 35 k-points) to 43 s (48 atoms, 14 k-points) on 16 vCPUs, summing to 1.8 min.", "r²SCAN+rVV10 single point, 4 runs (cell with vacuum): from 23 s (16 atoms, 12 k-points) to 43 s (24 atoms, 21 k-points) on 4 vCPUs (Intel Xeon), summing to 2.2 min.", "r²SCAN+rVV10 single point, 4 runs: from 6 s (8 atoms, 147 k-points) to 60 s (32 atoms, 14 k-points, cell with vacuum) on 4 vCPUs (Intel Xeon), summing to 85 s.", "r²SCAN+rVV10 single point (16 atoms, 35 k-points, cell with vacuum): 11 s on 16 vCPUs (AMD EPYC).", "r²SCAN+rVV10 relaxation in a fixed cell (16 atoms, 24 k-points, cell with vacuum, 5 steps): 24 s on 4 vCPUs (AMD EPYC 9R45).", "r²SCAN+rVV10 relaxation in a fixed cell (32 atoms, 12 k-points, cell with vacuum, 8 steps): 30 s on 16 vCPUs (AMD EPYC).", "r²SCAN+rVV10 relaxation in a fixed cell, 3 runs (cell with vacuum): from 31 s (32 atoms, 18 k-points, 7 steps) to 2.0 min (48 atoms, 12 k-points, 10 steps) on 16 vCPUs (Intel Xeon), summing to 3.5 min.", "r²SCAN+rVV10 relaxation in a fixed cell (24 atoms, 18 k-points, cell with vacuum, 12 steps): 1.8 min on 4 vCPUs (Intel Xeon 6975P-C).", "r²SCAN+rVV10 single point with band energies, 3 runs (cell with vacuum): from 32 s (32 atoms, 21 k-points, bands at 21 k-points) to 56 s (48 atoms, 14 k-points, bands at 21 k-points) on 16 vCPUs (Intel Xeon), summing to 2.0 min.", "r²SCAN+rVV10 single point with band energies, 2 runs (8 atoms, bands at 1 k-point): 14 s (80 k-points) and 14 s (105 k-points) on 4 vCPUs (Intel Xeon).", "HSE06 single point with band energies (8 atoms, 80 k-points, bands at 7 k-points): 14 s on 16 vCPUs (AMD EPYC).", "HSE06 single point, 3 runs (cell with vacuum): from 42 s (16 atoms, 12 k-points) to 99 s (32 atoms, 4 k-points) on 16 vCPUs (Intel Xeon), summing to 3.3 min.", "Together these used 4.7 vCPU-hours.", "These runs were for 3 cuts of its faces together."]}}